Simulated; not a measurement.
{"formula": "Mg2ZnMoN4", "space_group": "I-42m", "property": "orbital make-up of the electronic states", "method": {"name": "r²SCAN, with Löwdin's projections of the states", "program": "our DFT code", "known_error": "In our tests on 61 crystals, our DFT code and VASP agreed within 0.05 eV on a centre and 1 point on a share nine times in ten, but another choice of orbitals often changes a share by 10 to 60% of itself, and typically moves a centre by 0.1 eV, or by 0.3 for an early metal's d and 0.7 for a metal's p."}, "notes": ["Our DFT code projects the states on free atoms' orbitals, made orthogonal by Löwdin's method, and our own script averages over energy, so counts and shares are approximate.", "A shell's centre is the mean energy of the middle 80% of its filled states, over all its element's atoms, and its marks are the means around their 10% and 90% points. Its count includes its share of the bonds, so a formally empty shell has one too.", "What a shell has below the lowest energy that is counted, as in the 2s bands of N, O and F, is left out, so its count can be short.", "In our tests against measurement (in arXiv:1505.05245 and arXiv:2007.11150), r²SCAN put the d states of Zn and Cd 1.6 to 3.2 eV too high.", "Energies are from the valence-band top, and states are counted down to −12 eV, or −17 for Zn 3d. A shell may have gaps between its marks, so its centre is a mean and needn't be a level. Weight in a distant band can pull a mark far out, and the centre too.", "The shares of the highest filled and the lowest empty state are means over any states that are degenerate with them. Those within 0.3 eV can differ, since a flatter band nearby can outweigh that state.", "The rest of the states lies in shells that aren't named, such as most elements' outer s, or in no orbital, as between the atoms. At the lowest empty state it is so large that the named shells are a poor description. Most metals' empty p shells aren't projected on, so their neighbours' counts and shares take in part of that weight.", "The remaining notes are on the crystal's structure and ground state.", "The gap in r²SCAN is typically 20 to 30% too narrow, by our tests."], "values": {"filled_shells": {"Zn 3d": {"electrons_per_atom": 9.9, "centre_eV": -5.41, "lower_mark_eV": -5.6, "upper_mark_eV": -3.8}, "Mo 4d": {"electrons_per_atom": 3.8, "centre_eV": -3.5, "lower_mark_eV": -5.1, "upper_mark_eV": -2.1}, "N 2p": {"electrons_per_atom": 4.5, "centre_eV": -2.13, "lower_mark_eV": -4.7, "upper_mark_eV": -0.4}}, "shares_within_0.3_eV_of_the_valence_band_top_percent": {"N 2p": 90, "Zn 3d": 5, "Mo 4d": 1, "the rest": 4}, "shares_within_0.3_eV_of_the_conduction_band_bottom_percent": {"Mo 4d": 53, "N 2p": 10, "the rest": 37}, "shares_of_the_highest_filled_state_percent": {"N 2p": 90, "Zn 3d": 7, "the rest": 3}, "shares_of_the_lowest_empty_state_percent": {"Mo 4d": 54, "N 2p": 6, "the rest": 40}}, "structure": {"cell": {"a": 4.641, "c": 9.326}, "sites": [["Mg", "4d", 0, 0.5, 0.25], ["Zn", "2a", 0, 0, 0], ["Mo", "2b", 0, 0, 0.5], ["N", "8i", 0.2316, 0.2316, 0.3846]], "relaxed_in": "r²SCAN", "starting_structure": "a calculated one from the Alexandria database"}, "ground_state": {"method": "r²SCAN", "program": "our DFT code", "energy_above_hull_meV_per_atom": 34, "magnetic_order": "none"}, "run_times": {"this_property": ["Our DFT code, r²SCAN single point with density of states (8 atoms, 6×6×6 k-mesh, 13×13×13 k-mesh for the density of states): 10 s on 16 vCPUs (AMD EPYC)."]}}